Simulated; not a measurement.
{"formula": "CrO3", "space_group": "Pmc2_1", "property": "orbital make-up of the electronic states", "method": {"name": "r²SCAN+rVV10, with Löwdin's projections of the states", "program": "our DFT code", "known_error": "In our tests on 61 crystals, our DFT code and VASP agreed within 0.05 eV on a centre and 1 point on a share nine times in ten, but another choice of orbitals often changes a share by 10 to 60% of itself, and typically moves a centre by 0.1 eV, or by 0.3 for an early metal's d and 0.7 for a metal's p."}, "notes": ["Our DFT code projects the states on free atoms' orbitals, made orthogonal by Löwdin's method, and our own script averages over energy, so counts and shares are approximate.", "A shell's centre is the mean energy of the middle 80% of its filled states, over all its element's atoms, and its marks are the means around their 10% and 90% points. Its count includes its share of the bonds, so a formally empty shell has one too.", "What a shell has below the lowest energy that is counted, as in the 2s bands of N, O and F, is left out, so its count can be short.", "Energies are from the valence-band top, and states are counted down to −12 eV. A shell may have gaps between its marks, so its centre is a mean and needn't be a level. Weight in a distant band can pull a mark far out, and the centre too.", "The shares of the highest filled and the lowest empty state are means over any states that are degenerate with them. Those within 0.3 eV can differ, since a flatter band nearby can outweigh that state.", "The rest of the states lies in shells that aren't named, such as most elements' outer s, or in no orbital, as between the atoms. Most metals' empty p shells aren't projected on, so their neighbours' counts and shares take in part of that weight.", "The remaining notes are on the crystal's structure and ground state.", "The gap in r²SCAN+rVV10 is typically 20 to 30% too narrow, by our tests."], "structure": {"cell": {"a": 3.069, "b": 6.475, "c": 5.414}, "sites": [["Cr", "2a", 0, 0.2296, 0], ["O", "2a", 0, 0.0048, 0.4245], ["O", "2a", 0, 0.3536, 0.7517], ["O", "2b", 0.5, 0.2834, 0.1447]], "relaxed_in": "r²SCAN+rVV10", "starting_structure": "a calculated one from the Alexandria database"}, "values": {"filled_shells": {"Cr 3d": {"electrons_per_atom": 3.9, "centre_eV": -3.73, "lower_mark_eV": -4.8, "upper_mark_eV": -2.2}, "O 2p": {"electrons_per_atom": 4.5, "centre_eV": -2.36, "lower_mark_eV": -4.5, "upper_mark_eV": -0.4}}, "shares_within_0.3_eV_of_the_valence_band_top_percent": {"O 2p": 98, "Cr 3d": 1, "the rest": 1}, "shares_within_0.3_eV_of_the_conduction_band_bottom_percent": {"Cr 3d": 66, "O 2p": 30, "the rest": 3}, "shares_of_the_highest_filled_state_percent": {"O 2p": 98, "Cr 3d": 1, "the rest": 1}, "shares_of_the_lowest_empty_state_percent": {"Cr 3d": 71, "O 2p": 27, "the rest": 3}}, "ground_state": {"method": "r²SCAN+rVV10", "program": "our DFT code", "energy_above_hull_meV_per_atom": 90, "magnetic_order": "none"}, "notes_on_the_results": {"notes": ["The remaining notes are on the crystal's structure and ground state.", "Another structure of this formula, one from the Materials Project in space group Ama2, lies 47 meV per atom below the crystal."]}, "run_times": {"this_property": ["Our DFT code, r²SCAN+rVV10 single point with density of states (8 atoms, 160 k-points, 1,620-point k-mesh for the density of states): 23 s on 16 vCPUs (Intel Xeon)."]}}